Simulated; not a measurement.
{"formula": "AuRh5Se8", "space_group": "F-43m", "property": "magnetic moments under pressure", "method": {"name": "r²SCAN, from cells of slightly less and more volume with the shape and atoms relaxed, at 0 K", "program": "dft", "known_error": "In our tests of r²SCAN on three strongly magnetic metals, the net moment's fall with pressure was within 12% of the measured one in two of them, but three times too small in YFe₂, and in 29 crystals whose d ln m/d ln V was 1 or more, another meta-GGA found no magnetic order in half, and typically differed by a factor of two in the rest."}, "notes": ["The values leave out spin–orbit coupling.", "The remaining notes are on the crystal's structure and ground state.", "The magnetic orders were compared without spin–orbit coupling, which is strong on Rh, and can change which is lowest."], "caution": "Some of these results are doubtful; see the notes after them.", "structure": {"cell": {"a": 10.432}, "sites": [["Au", "4a", 0, 0, 0], ["Rh", "4c", 0.25, 0.25, 0.25], ["Rh", "16e", 0.6253, 0.6253, 0.6253], ["Se", "16e", 0.3844, 0.3844, 0.3844], ["Se", "16e", 0.8607, 0.8607, 0.8607]], "relaxed_in": "r²SCAN", "starting_structure": "a calculated one from the Alexandria database"}, "values": {"log_moment_slope_with_log_volume": null, "hydrostatic_bulk_modulus_GPa": null}, "ground_state": {"method": "r²SCAN", "program": "dft", "energy_above_hull_meV_per_atom": 54, "magnetic_order": "antiferromagnetic"}, "notes_on_the_results": {"notes": ["Under pressure the cell's shape doesn't follow smoothly, so the numbers that follow may be far off, and don't count as results. With 2% less and more volume (steps of 0.02 in ln V), and the shape and atoms relaxed, in the same magnetic order, the pressure changes by +2.00 and −1.89 GPa, which is a bulk modulus of 97.2 GPa. The integral of the spin density's size, which is 0.08 μB per atom, changes by −59.23% when squeezed and by +23.03% when stretched. Those make no single slope, as where the spin state changes. The squeezed side alone gives a d ln m/d ln V of 29.62 and the stretched side 11.51, and neither counts as a result.", "In this method a strain lowers the structure's energy, so it is mechanically unstable, and these results are for it with its symmetry kept.", "The remaining notes are on the crystal's structure and ground state.", "DFT often gives a metal weak moments that the real one lacks, so this one's may not be real."]}, "run_times": {"this_property": ["r²SCAN relaxation in a fixed cell, 9 runs (28 atoms, 150 k-points, spin-polarised): from 1.8 min (2 steps) to 10 min (3 steps) on 16 vCPUs, summing to 35 min."]}}